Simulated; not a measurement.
{"title": "Infrared bands of the groups that end fluorinated wurtzite ZnO(0001), with 5.6 bridging F per nm²", "sort": "a face's ending", "surface": "fluorinated wurtzite ZnO(0001), with 5.6 bridging F per nm²", "series": [{"series": "faces that are ended with F", "what_changes": "the surface", "here": "fluorinated wurtzite ZnO(0001), with 5.6 bridging F per nm²"}], "method": {"structures": "The slab was cut from the bulk crystal, with 4 bilayers, of which the lowest 2 are held. It has one F for every two top Zn, at places that were sought with the learned potential PET-MAD and ranked in r²SCAN+rVV10. Its back has H on half of the O, which fills its bands. The slab is undoped, so the field of the crystal's spontaneous polarisation isn't screened by carriers. r²SCAN+rVV10 in our DFT code relaxed the slab. The periodic cell is 11.17 by 11.17 Å at 120°, with about 10 Å of vacuum along z. For this record each method relaxed all but the 54 held atoms again, in that same cell, by our quasi-Newton optimiser on VASP's forces, to 0.015 eV/Å unless a doubt says otherwise.", "dft": "Plane-wave PAW DFT in VASP 6.6.1, with a cutoff of 520 eV, the Γ point alone, Gaussian smearing of 0.01 eV, a dipole correction, and no spin unless a note says so. A value is r²SCAN+rVV10's unless it names another method.", "vibrations": "Each method's force constants are from central differences of its forces, at ±0.03 Å, or ±0.015 Å for an H on C, N, O, F or another H. Only the atoms whose positions are listed move: the top's ending groups, and usually the atoms that hold them. The others are held in place, and atoms that a translation of the slab relates share their constants.", "bands": "A band gathers nearby modes with one assignment, and gives their summed intensity and their mean wavenumber, weighted by the intensities of r²SCAN+rVV10's modes. Another method's modes, and those with every moving H replaced by D, are matched by overlap, and left out where that is poor. Modes under 300 cm⁻¹ aren't given, nor the slab's own, nor most that are dark because like groups move out of phase. A band's coupling is the kinetic energy that the held neighbours would have as free masses, as a share of its own. It's stated from 4%, where the band is less sure, and the band is left out from 8%, or from 30% for a ligand's own motion. Some that are given still lie among the slab's own phonons, and would mix with them.", "assignments": "Our code makes the assignments, by each bond's share of the potential energy and the bends' kinetic energies. Shares are rough for bends, and for bonds in a ring or a bridge, so a name with a share under half is unsure too. “On” lists a group's bonded neighbours, and a dash says nothing of a bond's order. Symmetric and antisymmetric compare a bridge's bonds to like atoms, and otherwise the like bonds of the atom that is named first. A force constant is the Cartesian one between the bond's two atoms, along the bond, and not a valence one.", "intensities": "An intensity is the usual double-harmonic one, per mole of cells, for only the named directions of the field. The normal one is from the slope of the whole cell's dipole, so it includes the slab's screening, and is that for a field in the vacuum. The in-plane one sums both directions, from PBEsol's Born charges by perturbation theory, with no dipole correction. These are rough on so few k-points, and what their sum misses zero by is taken off the slab's own heavy atoms."}, "known_errors": ["Against 27 measured bands of groups on oxides and nitrides, mostly as powders or films, r²SCAN+rVV10's wavenumbers (with anharmonicity for stretches of H, and otherwise harmonic) are a median 1.5% off, or 27 cm⁻¹, with 11 too high. 25 are within 6%, and the worst is 9% off. Of 24 differences of 20 cm⁻¹ or more between like bands, 19 have the right sign, and their median error is 60%. 2 more measured bands couldn't be matched with a calculated one. 1 hadn't finished, and couldn't turn the verdict. That missed our marks, which were a median of 2.5%, nine in ten within 6%, four signs in five, and differences to 50%.", "Intensities weren't checked on surfaces. In 21 measured bands of 8 small gases, r²SCAN+rVV10's are a median 18% off, and lie between 0.7 and 1.6 times the measured ones, which are themselves unsure by 10 to 20%.", "On 10 structures, letting one more shell of atoms move moved the bands above 1200 cm⁻¹ by a median of under 0.1% (at most 0.9%), and moved or split the lower ones by a median 0.7% (at most 7.4%). The former's intensities of over 10 km/mol changed by a median of under 1% (at most 87%).", "On 10 structures, a cutoff of 800 eV with finer grids (or on a metal a finer k-mesh and semicore shells) moved the bands above 1200 cm⁻¹ by a median 0.4% (at most 0.9%), and moved or split the lower ones by a median 0.2% (at most 2.1%). The former's intensities of over 10 km/mol changed by a median 3% (at most 25%).", "Wavenumbers are unscaled, and are for this one structure at rest, with its periodic images moving in phase. Overtones, Fermi resonances, line widths, temperature, other conformers and sites, and coupling to groups that are held are all left out."], "on_this_surface": {"moving_atoms": "Zn₁₂F₆", "modes_given": "6 of 54", "bands": [{"assignment": "symmetric Zn–F stretch of F on three Zn", "at": "F103 F104 F105 F106 F107 F108", "coupling_percent": 7, "modes": 6, "harmonic_per_cm": {"r²SCAN+rVV10": 365, "rev-vdW-DF2": 353, "PBEsol": 355}, "range_per_cm": [332, 365], "normal_intensity_km_per_mol": {"r²SCAN+rVV10": 98, "rev-vdW-DF2": 84, "PBEsol": 82}, "in_plane_intensity_km_per_mol": {"PBEsol": 57}, "bond_Å": {"r²SCAN+rVV10": 2.105, "rev-vdW-DF2": 2.122, "PBEsol": 2.109}, "force_constant_eV_per_Å2": 2.3}], "agreement": "rev-vdW-DF2's wavenumbers lie a mean 3.3% below r²SCAN+rVV10's. PBEsol's wavenumbers lie a mean 2.7% below r²SCAN+rVV10's.", "positions_Å": "Zn91 0.68 1.56 14.31; Zn92 0.68 8.01 14.31; Zn93 0.68 -4.89 14.31; Zn94 0.68 4.79 14.31; Zn95 0.68 11.24 14.31; Zn96 0.68 -1.66 14.31; Zn97 -1.88 9.64 14.06; Zn98 -1.88 -3.27 14.06; Zn99 -1.88 3.18 14.06; Zn100 -1.88 -6.49 14.07; Zn101 -1.88 -0.04 14.06; Zn102 -1.88 6.41 14.06; F103 -0.30 9.63 15.41; F104 -0.30 -3.27 15.41; F105 -0.30 3.18 15.41; F106 -0.30 6.41 15.41; F107 -0.30 -6.49 15.41; F108 -0.30 -0.04 15.41"}, "run_times": ["r²SCAN+rVV10 relaxation in VASP, after a rough warm-up in PBEsol (108 atoms): 1,828 s on 32 vCPUs (AMD EPYC).", "r²SCAN+rVV10 force constants and dipole derivatives by finite differences in VASP, after a rough warm-up in PBEsol, 2 runs (108 atoms): 2,065 to 8,355 s each on 32 vCPUs (AMD EPYC).", "rev-vdW-DF2 relaxation in VASP, after a rough warm-up in PBEsol (108 atoms): 1,709 s on 16 vCPUs (AMD EPYC).", "rev-vdW-DF2 force constants and dipole derivatives by finite differences in VASP, after a rough warm-up in PBEsol, 2 runs (108 atoms): 2,331 to 2,994 s each on 16 vCPUs (AMD EPYC).", "PBEsol relaxation in VASP, after a rough warm-up in PBEsol (108 atoms): 938 s on 16 vCPUs (AMD EPYC).", "PBEsol force constants and dipole derivatives by finite differences in VASP, after a rough warm-up in PBEsol, 2 runs (108 atoms): 1,351 to 3,484 s each on 16 vCPUs (AMD EPYC).", "PBEsol Born charges by perturbation theory in VASP, after a rough warm-up in PBEsol (108 atoms): 4,629 s on 16 vCPUs (Intel Xeon)."]}